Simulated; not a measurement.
{"material": "amorphous Zn₆₃Ga₂₀In₁₇ oxide", "family": "amorphous oxide semiconductors", "design": {"base": "Zn", "second": "Ga", "second_percent": 20, "third": "In", "third_percent": 17, "fourth": null, "fourth_percent": 0}, "nominal_atomic_percent": {"Ga": 9.15, "In": 7.78, "O": 54.23, "Zn": 28.83}, "method": "One cell of this glass, which learned potentials quenched from the melt and DFT then relaxed. One cell's values scatter about the glass's. Springs kept the hot anions from pairing. So fast a quench leaves more disorder than a real glass has, and the composition may really crystallise or unmix. VASP then calculated the cells in r²SCAN+rVV10 at one k-point, without spin. A cell counts as relaxed if no force is over 0.15 eV/Å. A learned potential proposes how the ions follow a strain or a field, and directions in which it slides are pinned. That can leave one cell's modulus a fifth too high. The moduli are Voigt's averages, an upper bound. Neighbours are counted within 1.32 times the cation's usual distance to its three nearest anions, and their means are over the cations. The mean bond length averages each kind of bond's median. The formation energy is from the elements' crystals and molecules, whose runs had their own cutoff and k-meshes, with no correction. The electrons' responses are plain r²SCAN's. ε∞ is from our DFT code, by perturbation theory on a 3×3×3 mesh, with the cells as VASP had relaxed them. The ions' part of κ is VASP's, with Born charges from a finite field at one k-point. The spectrum is VASP's, of independent electrons on a 3×3×3 mesh, with the empty bands raised by HSE06's shift. Tauc's line is fitted where α is 30,000 to 200,000 per cm, and no gap is given where it ends well below the cells' lowest transitions. The index is at 633 nm, from our DFT code's ε∞, with that spectrum's dispersion.", "check_against_measurements": {"summary": "Against measurements on dense films and bulk glasses of oxides and oxynitrides, this method's mean error, and its root-mean-square error in a change, were: density 1% low and 5% (45 cases); Young's modulus 18% low and 21% (29 cases); index 1% high and 3% (34 cases); dielectric constant κ 3% low and 37% (76 cases); Tauc gap 13% low and 23% (31 cases, and 1 with no value). Over amorphous materials of all sorts, they were 1% high and 2% for 50 bond lengths, and 1% high and 13% for 53 coordination numbers. No formation energy or thermal conductivity was compared. Those cases had ε∞ from VASP's finite field at one k-point, so the index and κ with our DFT code's ε∞ haven't been compared with measurements.", "properties": {"density": {"bar": "met", "least_change_taken_as_resolved": "12%"}, "Young's modulus": {"bar": "missed, with an error in a change of 21% (23% among films), against a bar of 11% and 64% for predicting no change", "least_change_taken_as_resolved": "26%"}, "refractive index": {"bar": "missed, with an error in a change of 4.1% among films, against a bar of 3.5% and 19% for predicting no change", "least_change_taken_as_resolved": "7%"}, "dielectric constant κ": {"bar": "missed, with an error in a change of 37% (45% among films), against a bar of 15% and 90% for predicting no change", "least_change_taken_as_resolved": "57%"}, "mean bond length": {"bar": "missed, with an error in a change of 2.7% among films, against a bar of 2% and 22% for predicting no change", "least_change_taken_as_resolved": "4%"}, "mean coordination number": {"bar": "missed, with an error in a change of 13% (15% among films), against a bar of 10% and 69% for predicting no change", "least_change_taken_as_resolved": "17%"}}}, "atoms_in_the_cell": {"Ga": 9, "In": 7, "O": 52, "Zn": 28}, "density_g_per_cm3": 5.774, "youngs_modulus_gpa": 94.487, "mean_coordination": 4.386, "mean_bond_length_angstrom": 1.992, "formation_energy_ev_per_atom": -1.68, "static_dielectric_constant": 11.988, "refractive_index": 2.132, "bulk_modulus_gpa": 108.871, "shear_modulus_gpa": 34.857, "electronic_dielectric_constant": 4.247, "hse06_gap_between_levels_at_gamma_ev": 2.394, "failures": [], "structure_from_the_learned_potential": {"cubic_cell_side_angstrom": 10.578, "positions_angstrom": {"Ga": [[4.18, 7.917, 1.092], [6.206, 2.946, 5.763], [3.915, 8.376, 7.643], [4.954, 4.727, 0.618], [2.734, 5.63, 9.019], [9.263, 1.61, 2.509], [8.861, 6.46, 9.248], [1.915, 4.144, 1.407], [5.262, 7.888, 4.465]], "In": [[3.764, 10.481, 3.644], [1.433, 0.307, 8.252], [7.356, 5.611, 4.021], [6.39, 10.226, 1.655], [9.312, 0.778, 10.133], [1.786, 7.898, 2.87], [9.729, 7.808, 4.841]], "O": [[8.567, 4.67, 9.607], [5.191, 5.918, 4.189], [4.687, 2.176, 9.854], [10.101, 7.434, 6.971], [2.371, 7.808, 0.844], [7.662, 4.065, 5.383], [4.692, 0.84, 2.006], [1.918, 4.393, 10.13], [7.637, 1.499, 5.681], [5.439, 1.719, 6.999], [2.22, 0.638, 10.316], [3.686, 4.347, 1.864], [5.199, 2.943, 4.21], [4.508, 5.069, 9.399], [10.276, 7.761, 2.634], [1.699, 10.039, 3.101], [0.337, 10.382, 6.576], [8.012, 1.989, 8.736], [7.721, 9.554, 7.684], [9.484, 5.752, 4.658], [9.188, 2.553, 0.978], [5.551, 7.782, 8.222], [2.476, 7.476, 8.593], [5.271, 4.379, 6.896], [7.137, 7.52, 5.002], [2.196, 4.112, 4.726], [6.324, 3.525, 0.992], [9.973, 0.133, 1.527], [2.584, 2.344, 7.71], [7.841, 7.688, 10.13], [5.54, 9.791, 4.606], [9.222, 9.749, 4.359], [5.331, 6.501, 1.02], [1.316, 7.21, 4.808], [4.03, 7.604, 5.941], [2.411, 5.325, 7.203], [1.595, 2.423, 1.951], [0.986, 5.415, 2.291], [10.467, 6.641, 10.135], [7.794, 6.24, 7.664], [10.28, 1.92, 4.042], [7.265, 0.176, 10.432], [0.179, 1.925, 9.092], [10.556, 9.651, 9.317], [7.476, 1.116, 2.86], [4.991, 9.304, 0.18], [10.203, 3.731, 6.777], [7.297, 8.592, 2.401], [8.174, 5.642, 2.063], [4.01, 8.318, 2.978], [3.361, 10.09, 7.726], [2.668, 1.098, 4.943]], "Zn": [[8.997, 5.277, 6.504], [5.987, 5.734, 8.222], [5.899, 2.383, 2.546], [1.351, 0.522, 1.454], [9.117, 9.219, 2.359], [4.1, 0.5, 10.561], [1.963, 2.527, 9.681], [9.657, 9.268, 7.576], [8.211, 4.141, 0.828], [6.669, 9.042, 9.431], [1.412, 7.019, 6.772], [7.071, 7.927, 6.866], [4.103, 5.656, 6.038], [3.725, 1.015, 6.529], [7.169, 0.807, 7.437], [10.046, 6.257, 1.421], [9.48, 3.311, 8.603], [7.162, 7.088, 1.209], [1.591, 3.62, 6.634], [1.713, 2.421, 3.861], [4.463, 3.075, 8.182], [0.495, 0.074, 4.704], [3.994, 4.384, 3.763], [1.056, 8.165, 9.998], [9.176, 2.618, 5.507], [0.758, 5.333, 4.212], [7.386, 10.496, 4.575], [6.578, 2.114, 10.011]]}}, "structure_relaxed_by_dft": {"cubic_cell_side_angstrom": 10.559, "positions_angstrom": {"Ga": [[4.184, 7.89, 1.078], [6.191, 2.935, 5.758], [3.904, 8.372, 7.635], [4.943, 4.692, 0.604], [2.703, 5.637, 9.017], [9.26, 1.61, 2.508], [8.88, 6.473, 9.184], [1.898, 4.144, 1.41], [5.256, 7.873, 4.445]], "In": [[3.749, 10.459, 3.631], [1.429, 0.315, 8.235], [7.351, 5.604, 4.004], [6.377, 10.209, 1.655], [9.294, 0.789, 10.116], [1.783, 7.854, 2.866], [9.705, 7.794, 4.843]], "O": [[8.556, 4.683, 9.571], [5.192, 5.904, 4.175], [4.652, 2.208, 9.866], [10.055, 7.395, 6.996], [2.368, 7.779, 0.835], [7.647, 4.052, 5.354], [4.678, 0.835, 2.0], [1.891, 4.384, 10.114], [7.628, 1.493, 5.682], [5.426, 1.715, 7.013], [2.218, 0.605, 10.293], [3.678, 4.325, 1.863], [5.167, 2.905, 4.212], [4.486, 5.058, 9.372], [10.256, 7.756, 2.632], [1.699, 9.999, 3.088], [0.352, 10.323, 6.564], [7.994, 2.006, 8.727], [7.694, 9.54, 7.666], [9.462, 5.745, 4.653], [9.193, 2.56, 0.973], [5.539, 7.763, 8.217], [2.459, 7.485, 8.572], [5.26, 4.375, 6.871], [7.138, 7.517, 4.98], [2.205, 4.105, 4.724], [6.33, 3.513, 0.993], [9.952, 0.13, 1.516], [2.58, 2.326, 7.703], [7.872, 7.7, 10.101], [5.522, 9.786, 4.595], [9.206, 9.732, 4.359], [5.337, 6.471, 1.006], [1.303, 7.211, 4.823], [4.024, 7.6, 5.927], [2.394, 5.315, 7.198], [1.575, 2.412, 1.936], [1.008, 5.441, 2.311], [10.488, 6.621, 10.093], [7.755, 6.234, 7.634], [10.28, 1.915, 4.044], [7.251, 0.191, 10.418], [0.191, 1.924, 9.081], [10.52, 9.649, 9.305], [7.465, 1.116, 2.856], [4.995, 9.285, 0.169], [10.189, 3.726, 6.757], [7.268, 8.564, 2.392], [8.187, 5.633, 2.056], [4.006, 8.291, 2.964], [3.355, 10.089, 7.719], [2.642, 1.082, 4.936]], "Zn": [[8.962, 5.256, 6.493], [5.97, 5.717, 8.21], [5.887, 2.381, 2.545], [1.35, 0.497, 1.446], [9.091, 9.206, 2.354], [4.099, 0.496, 10.538], [1.992, 2.51, 9.693], [9.624, 9.248, 7.571], [8.212, 4.143, 0.811], [6.658, 9.029, 9.415], [1.395, 7.016, 6.785], [7.031, 7.919, 6.843], [4.076, 5.653, 6.034], [3.726, 1.015, 6.505], [7.155, 0.812, 7.441], [10.041, 6.265, 1.4], [9.48, 3.315, 8.59], [7.168, 7.064, 1.18], [1.591, 3.602, 6.631], [1.719, 2.42, 3.85], [4.44, 3.087, 8.173], [0.516, 0.064, 4.696], [3.997, 4.375, 3.758], [1.051, 8.186, 9.992], [9.164, 2.611, 5.494], [0.753, 5.311, 4.237], [7.372, 10.479, 4.577], [6.556, 2.12, 10.001]]}}, "run_times": ["r²SCAN response to a field in our DFT code, 4 runs (96 to 103 atoms): 26 to 32 s each on one H100."]}